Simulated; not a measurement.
{"formula": "LuScN2", "space_group": "R-3m", "property": "effective masses", "method": {"name": "r²SCAN without spin–orbit coupling or phonons, as the bare bands' conductivity masses, averaged over each edge's carriers at 300 K", "program": "The DFT code and BoltzTraP2 26.3.1"}, "notes": ["A carrier's mass is the harmonic mean over directions.", "The distance to the next band is the least at one k-point, among the states within 0.1 eV of the edge.", "Coordinates of k are in the reciprocal axes of the conventional cell."], "caution": "Some of these results are doubtful; see the notes after them.", "structure": {"cell": {"a": 3.268, "c": 15.996}, "sites": [["Lu", "3a", 0, 0, 0], ["Sc", "3b", 0, 0, 0.5], ["N", "6c", 0, 0, 0.2473]], "relaxed_in": "r²SCAN", "starting_structure": "a calculated one, made by putting other elements into a structure from the Materials Project or the Crystallography Open Database and relaxing it with the learned potential PET-OMat"}, "values": {"electron_mass_mₑ": 0.21, "electron_masses_by_direction_mₑ": {"in the ab plane": 0.21, "along c": 0.2}, "electron_density_of_states_mass_mₑ": 0.61, "effective_density_of_conduction_states_at_300_K_per_cm3": 1.2e+19, "conduction_bottom_at": "zone-boundary point k = (0, 0.5, 1)", "distance_to_the_next_conduction_band_eV": 4.57, "hole_mass_mₑ": 0.47, "hole_density_of_states_mass_mₑ": 0.7, "effective_density_of_valence_states_at_300_K_per_cm3": 1.5e+19, "valence_top_at": "Γ", "distance_to_the_next_valence_band_eV": 0.01}, "ground_state": {"method": "r²SCAN", "program": "dft", "energy_above_hull_meV_per_atom": 22, "magnetic_order": "none"}, "notes_on_the_results": {"notes": ["The gap of these bands, 0.20 eV, is well under HSE06's with spin–orbit coupling, 0.80, so a light band's mass is probably too light.", "The remaining notes are on the crystal's structure and ground state.", "In r²SCAN, a gap as narrow as this crystal's is often half the real one, or less."], "on_the_method": {"known_error": "These bands' gap is far from HSE06's, which our tests don't cover, and a light band's mass can then be off by a factor of two or more."}}, "run_times": {"this_property": ["r²SCAN single point with band energies, 5 runs (4 atoms, 500 k-points): from 7 s (bands at 132 k-points) to 11 s (bands at 252 k-points) on 4 vCPUs (Intel Xeon), summing to 42 s.", "BoltzTraP2, band interpolation and Boltzmann transport (4 atoms, 4 bands, 564 irreducible k-points): 9 s on 4 vCPUs (AMD EPYC).", "Together these used 3.4 vCPU-minutes."]}}